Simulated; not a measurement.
{"film": "amorphous In–Ga–Zn oxide (In:Ga:Zn = 2:2:1)", "defect": "one added H", "method": "Plane-wave PAW DFT in VASP 6.6.1, with the potentials In_d, Ga_d_GW, Zn, O and H, at 450 eV, in a periodic amorphous cell of about 72 metal atoms, made self-consistent at the one k-point (¼, ¼, ¼). Each run begins with a rough one in PBEsol, which in a charged cell gives a BRMIX warning, as it starts from neutral atoms. Every run is a single point at a structure that r²SCAN relaxed in our DFT code, in a cell that a learned potential had quenched. A defect's structure is a minimum from a search about one site. It needn't be the lowest there, nor its charge the stable one. The cell has one defect for about 100 O, and a uniform background cancels any charge. Its O are matched to the perfect film's by the least movement, which also names any vacant site, and a distance from the defect is from the nearest of that site and its H. r²SCAN and LAK are meta-GGAs, and HSE06 is a screened hybrid. A quadrupole coupling, as NMR sees it, is C_Q = eQV_zz/h, where V_zz is the largest principal value in size of the electric field gradient at the nucleus, with the atoms at rest and no spin. η is that tensor's asymmetry, from 0 to 1, and near 1 the sign of C_Q means little. Q is 2.85783 for ²H, −25.58 for ¹⁷O, 772 for ¹¹⁵In, 107 for ⁷¹Ga and 122 for ⁶⁷Zn, in mb (Pyykkö, Mol. Phys. 116, 1328, 2018), the last good to 8%. The cores are frozen, so their polarisation is left out. The atoms described are any H, any hydroxyl's O, the nearest metal to any H on metal and, where electrons are trapped, the nearby metal or pair of metals whose spheres gain most s electrons in r²SCAN. Beside an H, those must also match the metals that hold the electrons in our DFT code. If that leaves no O or no metal, the most changed one is added, which is that within 4 Å whose 1s level the defect moves most, up or down. In, Ga and Zn count as bonded to O within 2.65, 2.35 and 2.5 Å, and to H within 2.45, 2.2 and 2.25, and H to O within 1.3.", "film's_making": "The film is modelled by 8 cubic, periodic and stoichiometric cells of 168 atoms, with no surface and no hydrogen of their own. A learned potential cooled each from a melt, at 10 K/ps from 1,900 to 700 K, at no pressure. r²SCAN relaxed the cells to zero pressure, though a cube keeps a shear stress of about 1 GPa, and aged them: it put a vacancy (neutral, and +2) or a proton at each O, or a hydride beside each metal atom, relaxed, undid that and relaxed again, and kept any form that was over 0.04 eV lower with no O–O or metal–metal bond. A wider search can still find lower ones. A sputtered or ALD film isn't made so, and its structure may differ.", "known_errors": "Against PySCF's r²SCAN with all electrons in 11 small molecules, the gradients at In, Ga and Zn were on average 10 to 12% too small with the usual potentials, and 2 to 4% with semicore ones, which free the next s and p shells. With either they were about 4% too small at O, and 3% too large at H. In four cells of amorphous InGaZnO₄, semicore potentials raised In's by 10%, Ga's by 9% and Zn's by 4%. No value here is corrected for that. In five defects' cells with the usual potentials, a cutoff of 600 eV or four k-points moved an element's in r²SCAN by under 1% on average. No larger cell was tried, and no second code has repeated a film.", "lab_check": "Against seven measured couplings of Zn, Ga and O in crystalline oxides and hydroxides, r²SCAN's median miss was 20%, which misses our bar of 15%, LAK's 20% and HSE06's 18%. r²SCAN's were 20 to 26% too small at three Ga, 43% at the one Zn, and up to 17% too large at three O. With semicore potentials, which we tried afterwards, its median miss was 18%. We found none at In or H, or in a film.", "series": "Quadrupole couplings: added H atoms in amorphous In–Ga–Zn oxide (In:Ga:Zn = 2:2:1)", "cell": {"name": "cell 4, site 80", "atoms_with_no_defect": "In28 Ga28 Zn14 O98", "side_Å": 13.07, "film's_density_g/cm³": 5.88}, "charge": "−1", "hydrogen_is": "a hydroxyl", "atoms_within_4_Å_of_the_defect_or_described_below,_by_their_numbers_in_this_cell,_xyz_in_Å": "H 168: 0.00 0.00 0.00; O 92: -0.39 -0.77 -0.47; O 80: 1.27 0.74 1.16; Ga 47: -2.18 -1.38 -0.02; Ga 30: 0.23 2.28 1.30; In 21: 0.70 -2.38 0.88; O 123: -0.63 2.55 -0.35; In 4: -0.06 -0.41 -2.64; O 127: 2.04 0.13 -1.80; O 155: -2.70 -0.23 1.27; Ga 31: -1.50 -0.05 2.68; O 73: -0.08 -1.24 2.83; In 22: 3.07 0.78 0.05; O 115: -1.05 1.73 2.53; O 99: -1.34 -2.93 0.69; O 74: -2.17 -0.04 -2.64; O 103: 2.22 -2.61 -0.48; Ga 51: 0.21 3.05 -1.97; In 24: 2.14 -0.31 2.99; O 150: 0.27 1.74 -3.33; O 128: 2.40 -2.24 2.17; In 16: 3.69 -1.97 4.73", "about_this_form": ["In r²SCAN this form's highest filled level lies over the conduction edge or within 0.3 eV of it, so in a larger cell the band may take its electrons.", "Its H is bonded as at charge +1, and metals nearby trap the two further electrons. Except in Ga-rich films with no In, such forms nearly always lie over their site's form at +1 in HSE06, even with the Fermi level at the conduction edge."], "nuclei": [{"nucleus": "²H of atom 168", "is": "a hydroxyl's H", "neighbours_(and_how_many_O_each_metal_has)": "nearest O at 0.984 and 1.87 Å; its O has Ga at 1.94 Å (4 O), In at 2.23 Å (6 O), In at 2.36 Å (6 O)", "C_Q_MHz": {"r²SCAN": 0.24, "LAK": 0.239, "HSE06": 0.241}, "η": {"r²SCAN": 0.06, "LAK": 0.06, "HSE06": 0.06}}, {"nucleus": "¹⁷O of atom 92", "is": "a hydroxyl's O", "neighbours_(and_how_many_O_each_metal_has)": "Ga at 1.94 Å (4 O), In at 2.23 Å (6 O), In at 2.36 Å (6 O); H at 0.984 Å", "from_the_defect_Å": 0.98, "in_the_perfect_film": "Ga at 1.85 Å (4 O), In at 2.09 Å (6 O), In at 2.11 Å (6 O)", "moved_from_there_Å": 0.17, "in_the_perfect_film_in_r²SCAN": {"C_Q_MHz": 4.56, "η": 0.23}, "C_Q_MHz": {"r²SCAN": -5.21, "LAK": -5.44, "HSE06": -5.22}, "η": {"r²SCAN": 0.35, "LAK": 0.3, "HSE06": 0.38}}, {"nucleus": "¹¹⁵In of atom 16", "is": "a metal with a share of the trapped electrons", "neighbours": "O at 2.11, 2.13 and 2.18 Å; nearest metal In at 2.87 Å", "from_the_defect_Å": 6.32, "in_the_perfect_film": "O at 2.00, 2.02, 2.08 and 2.10 Å; nearest metal Zn at 3.18 Å", "moved_from_there_Å": 0.47, "s_electrons_gained_in_r²SCAN": 0.15, "in_the_perfect_film_in_r²SCAN": {"C_Q_MHz": -331, "η": 0.44}, "C_Q_MHz": {"r²SCAN": -284, "LAK": -301, "HSE06": -309}, "η": {"r²SCAN": 0.12, "LAK": 0.11, "HSE06": 0.13}}, {"nucleus": "¹¹⁵In of atom 24", "is": "a metal with a share of the trapped electrons", "neighbours": "O at 2.12, 2.16, 2.23, 2.29 and 2.41 Å; nearest metal In at 2.87 Å", "from_the_defect_Å": 3.69, "in_the_perfect_film": "O at 2.08, 2.12, 2.13, 2.24, 2.28 and 2.32 Å; nearest metal In at 3.01 Å", "moved_from_there_Å": 0.37, "s_electrons_gained_in_r²SCAN": 0.07, "in_the_perfect_film_in_r²SCAN": {"C_Q_MHz": -186, "η": 0.7}, "C_Q_MHz": {"r²SCAN": 199, "LAK": 203, "HSE06": 213}, "η": {"r²SCAN": 1.0, "LAK": 0.87, "HSE06": 0.92}}], "other_atoms_within_4_Å": {"columns": "the atom (and its neighbours), its distance from the defect in Å, C_Q in MHz in the perfect film in r²SCAN, the same here in r²SCAN, LAK and HSE06, and η here in r²SCAN", "rows": ["O 80 (In2Ga) 1.87 5.67 3.69 3.48 3.85 0.81", "Ga 47 (4 O) 2.58 31.0 -31.4 -31.5 -32.9 0.45", "Ga 30 (4 O) 2.63 -12.7 -11.0 -11.0 -11.4 0.13", "In 21 (6 O) 2.63 376 -213 -212 -223 0.27", "O 123 (Ga2Zn) 2.65 5.51 5.18 4.85 5.36 0.59", "In 4 (6 O) 2.67 -191 -152 -150 -161 0.87", "O 127 (In4) 2.73 1.60 -2.27 -2.13 -2.39 0.65", "O 155 (Ga2Zn) 2.99 6.12 5.90 5.50 6.12 0.40", "Ga 31 (4 O) 3.08 -9.9 -8.1 -8.0 -8.3 0.54", "O 73 (In3Ga) 3.09 2.63 2.44 2.28 2.61 0.66", "In 22 (5 O, was 6 O) 3.17 148 -114 -112 -118 0.94", "O 115 (InGa2) 3.24 5.58 5.57 5.14 5.80 0.40", "O 99 (InGa2Zn) 3.29 -3.65 3.69 3.49 3.85 0.84", "O 74 (InGaZn) 3.42 -3.42 -3.70 -3.45 -3.91 0.70", "O 103 (In3, was In4) 3.46 3.15 -3.39 -3.10 -3.63 0.82", "Ga 51 (4 O) 3.64 9.9 8.5 8.4 8.7 0.86", "O 150 (In3Ga) 3.76 3.20 3.62 3.42 3.80 0.27", "O 128 (In4) 3.94 4.35 -1.98 1.96 2.20 0.99"]}, "run_times": ["r²SCAN ground state, with core levels and field gradients, in VASP, 2 runs (168 to 169 atoms): 670 to 1,163 s each on 16 vCPUs (AMD EPYC, Intel Xeon).", "LAK ground state, with core levels and field gradients, in VASP (169 atoms): 817 s on 16 vCPUs (AMD EPYC).", "HSE06 ground state, with core levels and field gradients, in VASP (169 atoms): 3,114 s on 16 vCPUs (AMD EPYC)."]}